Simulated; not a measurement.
{"series": "Knocking Mo, kicked with all its shared ligands, off bare Mo(110), along the normal, after a modification (6 in the cell, or 7.2 per nm²)", "what_changes": "the modifier, and with it the site", "about": "These values are gathered from the members' own records, and the series may have further members that aren't given here. A pair of members is compared in the methods that have both. The methods disagree on it if two put it in opposite orders, each by more than any stated margin, and it's otherwise too close to tell if one is within that margin. Signs are counted likewise. A percentage is null where the mean size is within the margin. Agreement between methods doesn't show that they're right.", "quantities": [{"quantity": "the least kick that takes it off, in eV", "methods_and_checks": ["Molecular dynamics in r²SCAN in VASP, on few k-points, with each threshold found to within 3%. Where surfaces are compared, each has one site, chosen for its few bonds to the host, and beside a foreign atom if any is. It needn't be the easiest site. A group's atoms all get the same velocity, and the threshold for a recoil of just one of them could be quite different. A sample was searched again in other functionals. Three thresholds in r²SCAN were checked against electron-beam damage. A threshold's largest part is the energy to free an atom, which was checked by 24 elements' cohesive energies, without zero-point or spin–orbit terms. In r²SCAN those are a mean of 0.36 eV (6%) off, and the differences between elements 0.51 eV (25%), of which 94% have the right sign. The three thresholds meet the marks that were set beforehand, but those differences miss theirs, of 20%, so a comparison between elemental solids is rough."], "members": [{"member": "added Br: MoBr₂ from atom 48, with 14 bonds to Mo", "r²SCAN": 9.39}, {"member": "added Cl: MoCl₂ from atom 37, with 14 bonds to Mo", "note": "Its own record lists doubts.", "r²SCAN": 9.46}, {"member": "added F: MoF₂ from atom 49, with 14 bonds to Mo", "note": "Its own record lists doubts.", "r²SCAN": 10.1}]}, {"quantity": "the frozen removal energy, in eV", "methods_and_checks": ["In VASP, on few k-points. The energy to take the kicked atoms far away with every atom frozen, theirs and the slab's, as single points on the r²SCAN structure. The slab and the free atoms are each neutral, and each the lowest that a few starting spins led to. The other methods start from r²SCAN's electronic states, and only rVV10 has long-range dispersion. Nothing relaxes, so it's more than a desorption energy. It can't be measured."], "members": [{"member": "added Br: MoBr₂ from atom 48, with 14 bonds to Mo", "r²SCAN": 9.48, "r²SCAN+rVV10": 10.33, "PBEsol": 11.02, "RPBE": 8.02}, {"member": "added Cl: MoCl₂ from atom 37, with 14 bonds to Mo", "note": "Its own record lists doubts.", "r²SCAN": 10.29, "r²SCAN+rVV10": 11.04, "PBEsol": 11.77, "RPBE": 8.84}, {"member": "added F: MoF₂ from atom 49, with 14 bonds to Mo", "note": "Its own record lists doubts.", "r²SCAN": 11.04, "r²SCAN+rVV10": 11.57, "PBEsol": 12.16, "RPBE": 9.44}], "agreement": {"margin": 0.1, "all methods": {"on_each_member's_sign": {"agree": 3, "disagree": 0}, "on_each_pair's_order": {"agree": 3, "disagree": 0}}, "r²SCAN+rVV10 against r²SCAN": {"on_each_member's_sign": {"agree": 3, "disagree": 0}, "on_each_pair's_order": {"agree": 3, "disagree": 0}, "mean_difference": 0.71, "mean_absolute_difference_as_percent_of_the_mean_size": 6.9, "mean_absolute_difference_in_changes_between_members_as_percent_of_their_mean_size": 20.5}, "PBEsol against r²SCAN": {"on_each_member's_sign": {"agree": 3, "disagree": 0}, "on_each_pair's_order": {"agree": 3, "disagree": 0}, "mean_difference": 1.38, "mean_absolute_difference_as_percent_of_the_mean_size": 13.4, "mean_absolute_difference_in_changes_between_members_as_percent_of_their_mean_size": 26.9}, "RPBE against r²SCAN": {"on_each_member's_sign": {"agree": 3, "disagree": 0}, "on_each_pair's_order": {"agree": 3, "disagree": 0}, "mean_difference": -1.5, "mean_absolute_difference_as_percent_of_the_mean_size": 14.6, "mean_absolute_difference_in_changes_between_members_as_percent_of_their_mean_size": 9.6}}}]}